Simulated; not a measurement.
{"formula": "SrAg2TiS4", "space_group": "I222", "property": "spin–orbit splittings at the band edges", "method": {"name": "r²SCAN with spin–orbit coupling", "program": "dft", "known_error": "In our tests on 11 semiconductors with no atom heavier than tellurium, r²SCAN's split-off energies were typically 5% under the measured ones (in Carrier and Wei, arXiv:cond-mat/0403409), while its gaps are usually too narrow, and its spin splittings have had only one test against measurement (Sakano et al., arXiv:1205.3005)."}, "notes": ["The bands, and so the gap, were made self-consistent with spin–orbit coupling, with no atom moved.", "Coordinates of k are in the reciprocal axes of the conventional cell.", "The remaining notes are on the crystal's structure and ground state.", "r²SCAN puts Cu's and Ag's filled d levels too high, so such a compound's gap is typically 0.6 to 1.1 eV too narrow, and can close."], "caution": "Some of these results are doubtful; see the notes after them.", "structure": {"cell": {"a": 6.631, "b": 7.078, "c": 7.799}, "sites": [["Ag", "4i", 0, 0, 0.3118], ["Sr", "2b", 0.5, 0, 0], ["Ti", "2d", 0, 0.5, 0], ["S", "8k", 0.1899, 0.3065, 0.1687]], "relaxed_in": "r²SCAN", "starting_structure": "a calculated one from the Alexandria database"}, "values": {"r²SCAN_gap_without_the_coupling_eV": 0.37, "r²SCAN_gap_with_the_coupling_eV": 0.37, "valence_top_at": "zone-boundary point k = (0, 0, 1)", "conduction_bottom_at": "zone-boundary point k = (0, 0, 1)", "valence_spin_splitting_meV": 0, "valence_spin_splitting_coefficient_α_eV_Å": 0.18, "conduction_spin_splitting_meV": 0, "conduction_spin_splitting_coefficient_α_eV_Å": 0.15}, "ground_state": {"method": "r²SCAN", "program": "dft", "energy_above_hull_meV_per_atom": 17, "magnetic_order": "none"}, "notes_on_the_results": {"notes": ["r²SCAN's gap with the coupling, 0.37 eV, is well under HSE06's with spin–orbit coupling, 1.02, which can make the spin splittings many times too large.", "Without the coupling, neither edge is a threefold level that lies clear of the other bands, so no split-off energy is given.", "Spins at the valence edge: the band's two branches lie within 1 meV of each other. Near the zone-boundary point k = (0, 0, 1) they part by 2αk, with a linear coefficient α of 0.18 eV Å along [0 0 1], 0.07 along [0 1 0], and next to nothing at right angles to both. The spins point towards the point or away from it, in a radial pattern, one way where k lies along [0 0 1] and the other way where it lies across that. Their component along any one axis makes up at most 83% of their squared length, with each direction of k weighted by its splitting squared. Rashba's pattern makes up 0% of the spins' squared length, with the same weights.", "Spins at the conduction edge: the band's two branches lie within 1 meV of each other. Near the zone-boundary point k = (0, 0, 1) they part by 2αk, with a linear coefficient α of 0.15 eV Å along [0 0 1] and next to nothing across it. The spins keep mostly to one axis, along [0 0 1]. Their component along it makes up 99% of their squared length, with each direction of k weighted by its splitting squared. Rashba's pattern makes up 0% of the spins' squared length, with the same weights."]}, "run_times": {"this_property": ["r²SCAN+SOC single point with band energies (8 atoms, 96 k-points, with a search for the band edges over many further k-points): 29 s on 16 vCPUs (AMD EPYC)."]}}